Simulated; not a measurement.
{"formula": "TiCo4Ir", "space_group": "F-43m", "property": "magnetic ground state among collinear orders", "method": {"name": "r²SCAN", "program": "dft", "known_error": "On metals of V to Ni other than oxides and halides in our tests, it told rightly whether a magnet has a net moment or is an antiferromagnet in 82 of 96, made strong magnets' net moments 14% too large on average, and gave moments to 13 of 22 that have no magnetic order. Its competing phases and elements may have used any of our builds. Put on one zero, their energies agreed within 0.13 meV per atom in nine of ten, but about one magnetic run in fifty ended in another state."}, "notes": ["The moments are spins alone, and a site's is that within a sphere whose radius is about 0.4 of its atom's shortest bond.", "The values with spin–orbit coupling rest on a further run, with no atom moved and the spins started along c. All the others leave it out.", "Moments that are too large can reverse the polarisation's sign, as they do in iron.", "r²SCAN puts the magnetic metals Cr, Fe and Co too low in energy beside many of their compounds, so one that has been made can seem unstable, most of all where that element is among its competing phases.", "In our tests r²SCAN made most magnetic metals' net moments too large, a few by over half. A weak moment can be several times too large, and even a large one may not be real."], "caution": "Some of these results are doubtful; see the notes after them.", "values": {"magnetic_order": "ferrimagnetic", "kind_of_order_is_decided_in_this_method": true, "net_moment_μB_per_formula_unit": 6.94, "magnetisation_T": 1.11, "site_moments_μB": {"Ti": -0.65, "Co": 1.9, "Ir": 0.65}, "spin_polarisation_at_fermi_level_percent": -16, "with_spin_orbit": {"sizes_of_spin_moments_μB": {"Ti": 0.64, "Co": 1.9, "Ir": 0.64}, "net_spin_moment_μB_per_formula_unit": 6.97}, "without_it_on_the_same_k_points": {"sizes_of_spin_moments_μB": {"Ti": 0.65, "Co": 1.91, "Ir": 0.66}, "net_spin_moment_μB_per_formula_unit": 6.99}, "list_of_orders": [{"order": "parallel spins on Co with Ti opposed", "energy_meV_per_magnetic_atom": 0}, {"order": "spins opposed in 1/4 of the Co–Co pairs at 2.34 Å and half at 4.06 Å", "energy_meV_per_magnetic_atom": 179}, {"order": "spins opposed in 1/3 of the Co–Co pairs at 2.34 Å and 2/3 at 4.06 Å", "energy_meV_per_magnetic_atom": 190}, {"order": "spins opposed in 2/3 of the Co–Co pairs at 2.34 Å and 2/3 at 4.06 Å (1.4 μB on Co)", "energy_meV_per_magnetic_atom": 326}]}, "structure": {"cell": {"a": 6.624}, "sites": [["Ti", "4a", 0, 0, 0], ["Co", "16e", 0.6251, 0.6251, 0.6251], ["Ir", "4c", 0.25, 0.25, 0.25]], "relaxed_in": "r²SCAN", "starting_structure": "a calculated one from the Alexandria database"}, "ground_state": {"method": "r²SCAN", "program": "dft", "energy_above_hull_meV_per_atom": 73}, "notes_on_the_results": {"notes": ["By their coarse meshes of k-points, the list's energies can be several meV off.", "The polarisation is averaged over about 0.1 eV, and is negative since it favours the minority spin.", "This is the lowest state found from nine collinear starts. The list's distances and energies, per Co, are from rougher runs with fewer k-points, on the structure relaxed from parallel spins. With the two compared states relaxed and with the full k-points, the best other state whose large spins aren't parallel lies 161 meV per Co higher. The list leaves out further states, from +200 up."]}}